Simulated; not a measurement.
{"series": "decomposition of an adsorbed fragment, as the site changes (reaction: SiHCl* → SiCl* + H*; crystal: Si; face: (001)-2×1; cover of the other sites: none)", "what_changes": "the site", "about": "These values are gathered from the members' own records, and the series may have further members that aren't given here. A pair of members is compared in the methods that have both. The methods disagree on it if two put it in opposite orders, each by more than any stated margin, and it's otherwise too close to tell if one is within that margin. Signs are counted likewise. A percentage is null where the mean size is within the margin. Agreement between methods doesn't show that they're right.", "quantities": [{"quantity": "the barrier from the lowest earlier minimum on the surface to the saddle, in eV", "methods_and_checks": ["Plane-wave PAW DFT on slabs in the DFT code, with no zero-point terms. A learned potential proposed the structures, r²SCAN+rVV10 converged them, and any other method is a single point on those. This sort of step missed our check against measurements. Against a barrier that we estimated from the measured lifetime of SiH₃ on Si(001) and an assumed prefactor, with zero-point terms added and the lowest of our mechanisms, r²SCAN+rVV10 was 0.34 eV too low (36% of its size). On the same structures the error was 0.34 eV (37%) in HSE06-D3(BJ), 0.53 eV (56%) in rev-vdW-DF2, 0.40 eV (43%) in RPBE. RPBE has no dispersion term, so can put a state that dispersion binds, as it does a large adsorbed molecule, far too high. The methods' agreement is therefore also counted without it."], "members": [{"member": "bridging neighbouring atoms of two dimers in one row (Si and Si)", "note": "Its own record lists a doubt.", "r²SCAN+rVV10": 0.88, "HSE06-D3(BJ)": 0.96, "rev-vdW-DF2": 0.6, "RPBE": 0.52}, {"member": "bridging the two atoms of one dimer (Si and Si)", "note": "Its own record lists a doubt.", "r²SCAN+rVV10": 1.0, "HSE06-D3(BJ)": 1.13, "rev-vdW-DF2": 0.9, "RPBE": 0.89}], "agreement": {"margin": 0.03, "all methods but RPBE": {"on_each_member's_sign": {"agree": 2, "disagree": 0}, "on_each_pair's_order": {"agree": 1, "disagree": 0}}, "all methods": {"on_each_member's_sign": {"agree": 2, "disagree": 0}, "on_each_pair's_order": {"agree": 1, "disagree": 0}}, "HSE06-D3(BJ) against r²SCAN+rVV10": {"on_each_member's_sign": {"agree": 2, "disagree": 0}, "on_each_pair's_order": {"agree": 1, "disagree": 0}, "mean_difference": 0.105, "mean_absolute_difference_as_percent_of_the_mean_size": 11.2, "mean_absolute_difference_in_changes_between_members_as_percent_of_their_mean_size": 41.7}, "rev-vdW-DF2 against r²SCAN+rVV10": {"on_each_member's_sign": {"agree": 2, "disagree": 0}, "on_each_pair's_order": {"agree": 1, "disagree": 0}, "mean_difference": -0.19, "mean_absolute_difference_as_percent_of_the_mean_size": 20.2, "mean_absolute_difference_in_changes_between_members_as_percent_of_their_mean_size": 150.0}, "RPBE against r²SCAN+rVV10": {"on_each_member's_sign": {"agree": 2, "disagree": 0}, "on_each_pair's_order": {"agree": 1, "disagree": 0}, "mean_difference": -0.235, "mean_absolute_difference_as_percent_of_the_mean_size": 25.0, "mean_absolute_difference_in_changes_between_members_as_percent_of_their_mean_size": 208.3}}}, {"quantity": "the largest rise on the whole way from the reactants to the products, any desorption included, in eV", "methods_and_checks": ["Plane-wave PAW DFT on slabs in the DFT code, with no zero-point terms. A learned potential proposed the structures, r²SCAN+rVV10 converged them, and any other method is a single point on those. This sort of step missed our check against measurements. Against a barrier that we estimated from the measured lifetime of SiH₃ on Si(001) and an assumed prefactor, with zero-point terms added and the lowest of our mechanisms, r²SCAN+rVV10 was 0.34 eV too low (36% of its size). On the same structures the error was 0.34 eV (37%) in HSE06-D3(BJ), 0.53 eV (56%) in rev-vdW-DF2, 0.40 eV (43%) in RPBE. RPBE has no dispersion term, so can put a state that dispersion binds, as it does a large adsorbed molecule, far too high. The methods' agreement is therefore also counted without it."], "members": [{"member": "bridging neighbouring atoms of two dimers in one row (Si and Si)", "note": "Its own record lists a doubt.", "r²SCAN+rVV10": 0.88, "HSE06-D3(BJ)": 0.96, "rev-vdW-DF2": 0.6, "RPBE": 0.52}, {"member": "bridging the two atoms of one dimer (Si and Si)", "note": "Its own record lists a doubt.", "r²SCAN+rVV10": 1.0, "HSE06-D3(BJ)": 1.13, "rev-vdW-DF2": 0.9, "RPBE": 0.89}], "agreement": {"margin": 0.03, "all methods but RPBE": {"on_each_member's_sign": {"agree": 2, "disagree": 0}, "on_each_pair's_order": {"agree": 1, "disagree": 0}}, "all methods": {"on_each_member's_sign": {"agree": 2, "disagree": 0}, "on_each_pair's_order": {"agree": 1, "disagree": 0}}, "HSE06-D3(BJ) against r²SCAN+rVV10": {"on_each_member's_sign": {"agree": 2, "disagree": 0}, "on_each_pair's_order": {"agree": 1, "disagree": 0}, "mean_difference": 0.105, "mean_absolute_difference_as_percent_of_the_mean_size": 11.2, "mean_absolute_difference_in_changes_between_members_as_percent_of_their_mean_size": 41.7}, "rev-vdW-DF2 against r²SCAN+rVV10": {"on_each_member's_sign": {"agree": 2, "disagree": 0}, "on_each_pair's_order": {"agree": 1, "disagree": 0}, "mean_difference": -0.19, "mean_absolute_difference_as_percent_of_the_mean_size": 20.2, "mean_absolute_difference_in_changes_between_members_as_percent_of_their_mean_size": 150.0}, "RPBE against r²SCAN+rVV10": {"on_each_member's_sign": {"agree": 2, "disagree": 0}, "on_each_pair's_order": {"agree": 1, "disagree": 0}, "mean_difference": -0.235, "mean_absolute_difference_as_percent_of_the_mean_size": 25.0, "mean_absolute_difference_in_changes_between_members_as_percent_of_their_mean_size": 208.3}}}, {"quantity": "the reaction energy, in eV", "methods_and_checks": ["Plane-wave PAW DFT on slabs in the DFT code, with no zero-point terms. A learned potential proposed the structures, r²SCAN+rVV10 converged them, and any other method is a single point on those. This sort of step missed our check against measurements. Against a barrier that we estimated from the measured lifetime of SiH₃ on Si(001) and an assumed prefactor, with zero-point terms added and the lowest of our mechanisms, r²SCAN+rVV10 was 0.34 eV too low (36% of its size). On the same structures the error was 0.34 eV (37%) in HSE06-D3(BJ), 0.53 eV (56%) in rev-vdW-DF2, 0.40 eV (43%) in RPBE. RPBE has no dispersion term, so can put a state that dispersion binds, as it does a large adsorbed molecule, far too high. The methods' agreement is therefore also counted without it."], "members": [{"member": "bridging neighbouring atoms of two dimers in one row (Si and Si)", "note": "Its own record lists a doubt.", "r²SCAN+rVV10": -0.41, "HSE06-D3(BJ)": -0.38, "rev-vdW-DF2": -0.59, "RPBE": -0.49}, {"member": "bridging the two atoms of one dimer (Si and Si)", "note": "Its own record lists a doubt.", "r²SCAN+rVV10": -0.08, "HSE06-D3(BJ)": 0.0, "rev-vdW-DF2": -0.02, "RPBE": 0.05}], "agreement": {"margin": 0.03, "all methods but RPBE": {"on_each_member's_sign": {"agree": 1, "disagree": 0, "too_close_to_tell": 1}, "on_each_pair's_order": {"agree": 1, "disagree": 0}}, "all methods": {"on_each_member's_sign": {"agree": 1, "disagree": 1}, "on_each_pair's_order": {"agree": 1, "disagree": 0}}, "HSE06-D3(BJ) against r²SCAN+rVV10": {"on_each_member's_sign": {"agree": 1, "disagree": 0, "too_close_to_tell": 1}, "on_each_pair's_order": {"agree": 1, "disagree": 0}, "mean_difference": 0.055, "mean_absolute_difference_as_percent_of_the_mean_size": 22.4, "mean_absolute_difference_in_changes_between_members_as_percent_of_their_mean_size": 15.2}, "rev-vdW-DF2 against r²SCAN+rVV10": {"on_each_member's_sign": {"agree": 1, "disagree": 0, "too_close_to_tell": 1}, "on_each_pair's_order": {"agree": 1, "disagree": 0}, "mean_difference": -0.06, "mean_absolute_difference_as_percent_of_the_mean_size": 49.0, "mean_absolute_difference_in_changes_between_members_as_percent_of_their_mean_size": 72.7}, "RPBE against r²SCAN+rVV10": {"on_each_member's_sign": {"agree": 1, "disagree": 1}, "on_each_pair's_order": {"agree": 1, "disagree": 0}, "mean_difference": 0.025, "mean_absolute_difference_as_percent_of_the_mean_size": 42.9, "mean_absolute_difference_in_changes_between_members_as_percent_of_their_mean_size": 63.6}}}]}